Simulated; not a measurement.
{"formula": "Ti3GeC2", "space_group": "P6_3/mmc", "property": "the elastic constants, and the bulk, shear and Young's moduli", "method": {"name": "small strains, starting from the crystal as relaxed in rVV10", "program": "VASP 6.6.1", "run_in": "rVV10", "as_run": ["VASP strained the relaxed crystal, in rVV10."], "in_general": "The cell is strained slightly along each independent direction, its atoms are relaxed, and the elastic constants are read from the stresses, in the ground state's own method and magnetic order. The moduli are Hill's means for a dense polycrystal at 0 K. They say how a perfect crystal gives at first, and nothing of when it yields or breaks. Our DFT code, VASP or ABINIT gives the forces and stresses, and our own scripts fit the constants to them. Outside our DFT code they also relax the atoms, and they correct VASP's stress for its cutoff."}, "notes": ["VASP strained the relaxed crystal, in rVV10."], "values": {"bulk_modulus_in_GPa": 170, "shear_modulus_in_GPa": 123, "Young's_modulus_in_GPa": 298}, "structure": {"cell": {"a": 3.116, "c": 17.942}, "sites": [["Ti", "2a", 0, 0, 0], ["Ti", "4f", "1/3", "2/3", 0.1324], ["Ge", "2b", 0, 0, 0.25], ["C", "4f", "1/3", "2/3", 0.5719]], "relaxed_in": "rVV10", "starting_structure": "a calculated one from the Materials Project"}, "notes_on_the_results": {"notes": ["Elastic constants in GPa (atoms relaxed under strains of about 2%, x along a and y in the plane of a and b): C₁₁ = 340, C₁₂ = 88.9, C₁₃ = 89.2, C₃₃ = 314, C₄₄ = 124.", "A polycrystal, by Hill's mean: bulk modulus 170 GPa, shear modulus 123 GPa, Young's modulus 298 GPa, Poisson's ratio 0.21."]}, "run_times": {"this_calculation": ["The learned potential PET-OMat, finite-difference Hessian to precondition DFT's relaxation, 4 runs (12 atoms): 6 to 9 s each on 4 vCPUs (Intel Xeon), summing to 29 s.", "VASP, rVV10 relaxation in a fixed cell for the elastic constants, 4 runs (12 atoms, 1,296 k-points, 3 steps): 8.4 to 34 min each on 16 vCPUs (AMD EPYC), summing to 78 min.", "Together these used 21 vCPU-hours."]}}